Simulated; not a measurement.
{"formula": "Zr5Zn", "space_group": "Cmmm", "property": "plasma frequency and Fermi velocity", "method": {"name": "r²SCAN", "program": "The DFT code and BoltzTraP2 26.3.1", "known_error": "In our tests on 28 metals, its plasma frequencies missed the measured ones by 13% in the median and were mostly too high, most of all in the magnets Fe and FeSn, at 1.7 and 2.6 times the measured."}, "notes": ["BoltzTraP2 interpolated the bands from 650 irreducible k-points. The sums over the Fermi surface are at 300 K, without spin–orbit coupling. The plasma frequency is Drude's, unscreened. All electrons are taken to have one mean free path λ, which isn't calculated. Correlations that make electrons heavier are left out."], "caution": "The crystal's structure or ground state is in some doubt; see the notes after the results.", "values": {"plasma_frequency_eV": 2.85, "rms_fermi_velocity_1e5_m_per_s": 2.8, "resistivity_times_mean_free_path_1e-16_ohm_m2": 18.1, "lowest_plasma_frequency_eV": 2.72, "highest_plasma_frequency_eV": 3.08, "resistivity_times_mean_free_path_along_best_axis_1e-16_ohm_m2": 16.6, "resistivity_times_mean_free_path_along_worst_axis_1e-16_ohm_m2": 19.1}, "structure": {"cell": {"a": 4.426, "b": 13.385, "c": 4.356}, "sites": [["Zr", "2a", 0, 0, 0], ["Zr", "4i", 0, 0.3382, 0], ["Zr", "4j", 0, 0.1634, 0.5], ["Zn", "2c", 0.5, 0, 0.5]], "relaxed_in": "r²SCAN", "starting_structure": "a calculated one from the Alexandria database"}, "ground_state": {"method": "r²SCAN", "program": "dft", "energy_above_hull_meV_per_atom": 63, "magnetic_order": "none"}, "notes_on_the_results": {"notes": ["The plasma frequency is 3.08 eV along b, 2.73 along c and 2.72 along a, with a root mean square of 2.85. On their own k-mesh, these sums have 0.85 states per eV and atom at the Fermi level.", "The resistivity times λ is 16.6 × 10⁻¹⁶ Ω m² along b, 18.8 along c and 19.1 along a, with a harmonic mean of 18.1.", "The remaining notes are on the crystal's structure and ground state.", "Another structure of this formula, one from Alexandria in space group P4/mmm, lies 19 meV per atom below the crystal."]}, "run_times": {"this_property": ["r²SCAN single point with band energies (6 atoms, 324 k-points, bands at 116 k-points): 20 s on 4 vCPUs (Intel Xeon).", "r²SCAN single point with band energies, 4 runs (6 atoms, 324 k-points): from 8 s (bands at 264 k-points) to 14 s (bands at 320 k-points) on 16 vCPUs (Intel Xeon), summing to 41 s.", "BoltzTraP2, band interpolation and Boltzmann transport, 3 runs (6 atoms): from 3 s (7 bands, 116 irreducible k-points) to 4 s (8 bands, 650 irreducible k-points) on 4 vCPUs (AMD EPYC), summing to 10 s.", "Together these used 13 vCPU-minutes."]}}